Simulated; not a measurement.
{"formula": "Sn", "space_group": "Fd-3m", "property": "Seebeck coefficient against doping and temperature", "of": {"carriers": "electrons"}, "method": {"name": "Boltzmann equation at a constant relaxation time, on HSE06's bands with spin–orbit coupling, as our own script fitted them to its levels and r²SCAN's", "program": "The DFT code and BoltzTraP2 26.3.1", "known_error": "In our tests on five undoped semimetals at 300 K, it had the wrong sign in two, and missed the measured coefficients by 8 to 79 μV/K, while it gave another, Fe₂VAl, a false gap of about 1 eV. Our only test on a doped crystal whose bands overlap by over 0.1 eV in r²SCAN was Cu₃SbSe₄, which is really a semiconductor, and there it missed measured coefficients by up to 370 μV/K."}, "notes": ["BoltzTraP2 interpolated the bands from 153 k-points that symmetry leaves distinct, and misses further points near the edges by about 1 meV.", "The undoped values hang on the gap, and the coefficient above all on the assumption that electrons and holes have the same relaxation time.", "Each mass is that of one parabolic band with as many electrons and the same conductivity or Seebeck coefficient. Those are of the electrons alone, and count the undoped crystal's own among them.", "While one sign of carrier conducts, the coefficient depends on how the relaxation time changes with energy, and not on its length. The second set of values has scattering in proportion to the density of states, which in doped crystals missed measurements by more, nearly always falling short, and sometimes had the wrong sign.", "The highest power factor is sought among the dopings of 10¹⁷ to 10²¹ per cm³ that give the coefficient the carriers' own sign, and leave the Fermi level within 0.5 eV of the gap.", "Doping only moves the Fermi level in the static crystal's bands, which is crude at 10²¹ per cm³. Phonon drag and polarons are left out, and whether the crystal can be so doped or so heated isn't calculated."], "caution": "Some of these results are doubtful; see the notes after them.", "structure": {"origin_choice": 2, "cell": {"a": 6.566}, "sites": [["Sn", "8a", 0.125, 0.125, 0.125]], "relaxed_in": "r²SCAN", "starting_structure": "a measured one from the Crystallography Open Database"}, "values": {"net_doping_per_cm3": [1e+18, 1e+19, 1e+20, 1e+21], "seebeck_coefficient_microvolt_per_K": {"300 K": [-176, -192, -70, null], "600 K": [-142, -185, -126, null], "900 K": [-124, -150, -161, null]}, "seebeck_coefficient_with_scattering_by_density_of_states_microvolt_per_K": {"300 K": [-60, -40, -39, null], "600 K": [-56, -72, -70, null], "900 K": [-52, -65, -86, null]}, "conductivity_over_relaxation_time_1e18_per_ohm_m_s": {"300 K": [0.95, 3.0, 25, null], "600 K": [3.5, 4.6, 24, null], "900 K": [7.4, 8.2, 23, null]}, "undoped_seebeck_coefficient_microvolt_per_K": {"300 K": -141, "600 K": -134, "900 K": -121}, "undoped_seebeck_coefficient_with_scattering_by_density_of_states_microvolt_per_K": {"300 K": -62, "600 K": -53, "900 K": -50}, "undoped_conductivity_over_relaxation_time_1e18_per_ohm_m_s": {"300 K": 0.84, "600 K": 3.4, "900 K": 7.3}, "undoped_carriers_of_each_sign_per_cm3": {"300 K": 1.9e+18, "600 K": 9.2e+18, "900 K": 2.1e+19}, "fermi_level_above_the_conduction_band_bottom_eV": {"300 K": [0.02, 0.07, 0.2, null], "600 K": [0.01, 0.04, 0.18, null], "900 K": [0.0, 0.02, 0.15, null]}, "conductivity_mass_in_electron_masses": {"300 K": [0.092, 0.099, 0.11, null], "600 K": [0.11, 0.11, 0.12, null], "900 K": [0.12, 0.12, 0.13, null]}, "seebeck_mass_in_electron_masses": {"300 K": [0.38, 0.45, 0.52, null], "600 K": [0.49, 0.49, 0.53, null], "900 K": [0.52, 0.52, 0.54, null]}, "highest_power_factor_over_relaxation_time_1e10_W_per_m_K2_s": {"300 K": 14, "600 K": 38, "900 K": 67}, "doping_at_that_power_factor_per_cm3": {"300 K": 4e+19, "600 K": 1e+20, "900 K": 2e+20}, "seebeck_coefficient_at_that_power_factor_microvolt_per_K": {"300 K": -121, "600 K": -124, "900 K": -121}, "gap_of_these_bands_eV": 0.0}, "ground_state": {"method": "r²SCAN", "program": "dft", "energy_above_hull_meV_per_atom": 0, "magnetic_order": "none"}, "notes_on_the_results": {"notes": ["The bands are r²SCAN's, corrected by a fit to HSE06's own levels at 58 k-points. Near the edges the fit misses a point that is left out of it by about 5 meV, on average.", "The bands have next to no gap or overlap, against an overlap of 0.15 eV in r²SCAN with spin–orbit coupling. A narrow gap or an overlap can change much with the method, and these results with it.", "Within 0.3 eV of their bottom, the conduction bands have minima at Γ (one valley) and at L (4 valleys, 0.06 eV higher). Valleys with a barrier of under 15 meV between them count as one.", "If the real crystal has a gap, even HSE06 may leave it too narrow or closed, since the structure was relaxed without one, which can move the bonds that set it.", "The undoped crystal's own electrons and holes change the coefficient by 10 μV/K or more up to 10¹⁸ per cm³ at 300 K, up to 10¹⁹ at 600 K and up to 10²⁰ at 900 K, and the second set's often at heavier doping and lower temperature too. Those values hang on the gap, and on giving electrons and holes the same relaxation time.", "A null Seebeck coefficient at one doping is where the Fermi level would lie over 0.5 eV beyond the gap, which wasn't calculated.", "The remaining notes are on the crystal's structure and ground state.", "The ground state's bands, in r²SCAN, touch or overlap only slightly, and that functional can close a real gap."]}, "run_times": {"this_property": ["r²SCAN+SOC single point with band energies, 5 runs (2 atoms, 9×9×9 k-mesh): from 9 s (bands at 10 k-points) to 25 s (bands at 147 k-points) on 4 vCPUs, summing to 87 s.", "Gaussian-process model of a hybrid's correction to the bands, 3 runs: 1 to 2 s each on 4 vCPUs (AMD EPYC), summing to 4 s.", "HSE06+SOC single point with band energies, 2 runs (2 atoms, 5×5×5 k-mesh, light settings): 2.3 min (bands at 20 k-points) and 3.1 min (bands at 28 k-points) on 16 vCPUs.", "BoltzTraP2, band interpolation and Boltzmann transport (2 atoms, 5 bands, 153 irreducible k-points): 11 s on 4 vCPUs (AMD EPYC).", "BoltzTraP2, band interpolation and search for valleys (2 atoms, 5 bands, 153 irreducible k-points): 11 s on 4 vCPUs (AMD EPYC).", "Together these used 93 vCPU-minutes."]}}